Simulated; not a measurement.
{"formula": "BiSI", "space_group": "Pnma", "property": "relaxed structure and ground state", "method": {"name": "r²SCAN+D3", "program": "dft", "in_general": "The crystal is relaxed with density functional theory in a plane-wave PAW code, using r²SCAN+D3, with spin. That is r²SCAN, a meta-GGA functional, with the D3(BJ) correction for dispersion forces. DFT starts from a learned potential's guess (PET-MAD or PET-OMat) where that lies near the starting structure, and from the starting structure too where the guess goes far. A few collinear magnetic orders are tried wherever a moment survives, and the relaxation keeps the starting symmetry unless such an order lowers it. All this is at 0 K, for perfectly ordered crystals, without zero-point energy, spin–orbit coupling or a Hubbard U. D3 adds an attraction between pairs of atoms, whose strength goes by their elements and their numbers of neighbours. It is used with Becke–Johnson damping and without its three-body term. D4 has one, but its pair terms differ too, since they depend on charges and have other fitted numbers. In the binding between layers, chains or molecules, that difference outweighed the triples in about half of 38 crystals that we compared. For some elements the pairs' strength can change abruptly with the number of neighbours, which put steps of up to 75 meV per atom in the energies of their measured crystals as we scaled the cells. Such steps turned up with Cr, Mn, Fe, Co, Ni, Ge, Mo, Tc, Ru, Pd, In, Sn, W, Re, Tl and Pb, though seldom with some of them.", "caveats": ["Spin–orbit coupling, which is left out, may narrow this gap. In our tests on 266 insulators with bismuth, pooled over methods from PBE and r²SCAN to hybrids and G₀W₀, it took 0.45 eV off the gap in the median, and up to 1.7."]}, "structure": {"cell": {"a": 8.61, "b": 4.174, "c": 10.37}, "sites": [["Bi", "4c", 0.1282, 0.25, 0.1236], ["S", "4c", 0.3414, 0.25, 0.4528], ["I", "4c", 0.5097, 0.25, 0.8287]], "relaxed_in": "r²SCAN+D3", "starting_structure": "a measured one from the Crystallography Open Database", "before_relaxation": {"space_group": "Pnma", "cell": {"a": 8.46, "b": 4.14, "c": 10.15}, "sites": [["Bi", "4c", 0.13, 0.25, 0.127], ["S", "4c", 0.325, 0.25, 0.46], ["I", "4c", 0.48, 0.25, 0.82]]}}, "values": {"volume_Å3_per_atom": 31.06, "density_g_per_cm3": 6.56, "formation_energy_eV_per_atom": -0.499, "band_gap_eV": 2.11, "least_direct_gap_eV": 2.13, "magnetic_order": "none"}, "measured": ["Measured at an unlisted temperature: a = 8.460 Å, b = 4.140 Å and c = 10.150 Å (Dönges, Zeitschrift für anorganische und allgemeine Chemie 263, 112, 1950; COD 1535800). The relaxed volume is 4.8% larger. In the measured cell, the relaxed fractional coordinates put every atom within 0.27 Å of its measured place."], "notes_on_the_results": {"notes": ["Relaxed BiSI: space group Pnma, 12 atoms in the primitive cell, 31.06 Å³ per atom, 6.56 g/cm³", "Neighbours: Bi has 3 S (1 at 2.59 and 2 at 2.75 Å) and 4 I (2 at 3.21 and 2 at 3.78 Å) [1 more S at 3.88 Å]. S has 3 Bi (1 at 2.59 and 2 at 2.75 Å). I has 4 Bi (2 at 3.21 and 2 at 3.78 Å, the nearest two 81° apart). The shortest Bi–Bi distance is 3.98 Å.", "The strongest bonds, judged by their lengths, form chains, and the shortest contact between those is S–I at 3.65 Å.", "DFT ends in this structure both from the starting structure and from a learned potential's guess.", "Formation energy: −0.499 eV per atom, from rhombohedral Bi (space group R-3m), orthorhombic S₈ (space group Fddd) and solid I₂ (space group Cmce).", "Magnetism: no moments survive from a start with parallel spins.", "Band gap (r²SCAN+D3): 2.11 eV, indirect, from a point near k = (0, 0, 0.41) to a point near k = (0.25, 0, 0.42). At their nearest, the two edges' k-points lie 0.18 Å⁻¹ apart. The least direct gap is 2.13 eV, at a point near k = (0.21, 0, 0.39). Spin–orbit coupling, which is left out, may narrow this gap. In our tests on 266 insulators with bismuth, pooled over methods from PBE and r²SCAN to hybrids and G₀W₀, it took 0.45 eV off the gap in the median, and up to 1.7. Here k is in the reciprocal axes of the conventional cell."]}, "run_times": {"this_calculation": ["r²SCAN+D3 single point, 2 runs (12 atoms, 36 k-points, spin-polarised): 9 to 10 s each on 4 vCPUs (AMD EPYC).", "r²SCAN+D3 relaxation, 3 runs (12 atoms): from 12 s (16 k-points, 6 steps) to 31 s (36 k-points, 8 steps) on 4 vCPUs (Intel Xeon), summing to 64 s.", "r²SCAN+D3 relaxation (12 atoms, 120 k-points, 2 steps): 25 s on 16 vCPUs (Intel Xeon).", "r²SCAN+D3 single point with band energies, 2 runs (12 atoms, 36 k-points): 10 s (bands at 55 k-points) and 18 s (bands at 67 k-points) on 16 vCPUs (Intel Xeon).", "r²SCAN+D3 single point with band energies, 2 runs (12 atoms, 36 k-points): 10 s (bands at 20 k-points) and 15 s (bands at 37 k-points) on 4 vCPUs.", "s-dftd3, D3 dispersion energies at several volumes (12 atoms): 1 s on 4 vCPUs (Intel Xeon).", "Together these used 21 vCPU-minutes."]}}